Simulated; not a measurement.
{"formula": "Sr2MgAs2", "space_group": "Cmc2_1", "property": "point defect", "of": {"defect": "interstitial H"}, "method": {"name": "HSE06 supercell at one k-point, with the atoms held where r²SCAN+rVV10 left them after a search in PBEsol, and corrected for its size", "program": "VASP 6.6.1, with our DFT code for the band gap and the permittivities, and pydefect 0.10.1 for the correction", "known_error": "Hydrogen's levels were 0.09 eV from measured ones on average in eight semiconductors."}, "notes": ["Charges from +1 to −1 were calculated, in a supercell of 50 atoms whose images lie 11.6 Å apart. There, at one mean-value k-point, away from Γ, VASP relaxed twelve defect structures with PBEsol, and then, with r²SCAN+rVV10, the best at each charge that the defect held. A relaxation stops, often at its first step in the second functional, once it is predicted to gain under 4 meV more in the first or 8 meV in the second, and that gain is counted. One that runs out of steps may have up to 50 meV left. The size correction (after Kumagai and Oba) uses a static permittivity of 13.5 to 14.2 by axis.", "Only its likeliest places were calculated, so a lower one may have been missed. Only the nearest neighbours are listed, so longer bonds may be left out.", "The remaining notes are on the crystal's structure and ground state.", "The gap in r²SCAN+rVV10 is typically 20 to 30% too narrow, by our tests."], "structure": {"cell": {"a": 4.438, "b": 16.758, "c": 7.66}, "sites": [["Sr", "4a", 0, 0.0366, 0], ["Sr", "4a", 0, 0.2037, 0.3339], ["Mg", "4a", 0, 0.405, 0.1493], ["As", "4a", 0, 0.1713, 0.7329], ["As", "4a", 0, 0.44, 0.7966]], "relaxed_in": "r²SCAN+rVV10", "starting_structure": "a calculated one, made by putting other elements into a structure from the Materials Project or the Crystallography Open Database and relaxing it with the learned potential PET-OMat"}, "values": {"host_band_gap_eV": 1.85, "stable_charges": [1, -1], "transition_levels": [{"charges": "+1/-1", "above_valence_band_eV": 0.88, "below_conduction_band_eV": 0.97}]}, "ground_state": {"method": "r²SCAN+rVV10", "program": "our DFT code", "energy_above_hull_meV_per_atom": 0, "magnetic_order": "none"}, "notes_on_the_results": {"notes": ["VASP then ran HSE06 on four of the defect's structures and on the perfect cell, with the atoms held. Those are the states that were stable in r²SCAN or might become so, and the hybrid hasn't tested any other charge. The valence-band top is the perfect cell's highest level, moved by r²SCAN's step from its k-point to the true top, and the gap of 1.8 eV is HSE06's by our DFT code.", "As the Fermi level rises through the gap, the defect's charge goes from +1 to −1. (+1/−1) lies 0.88 eV above the valence-band top and 0.97 eV below the conduction-band bottom. It takes more than one electron at once (negative U), and there the charge 0 lies 0.54 eV higher.", "Counting from the valence-band top, the study from r²SCAN+rVV10's energies, in the same gap, has (+1/−1) at 0.83 eV.", "At a charge of +1, it has 1 As at 1.56 Å. At a charge of −1, it has 1 Mg at 2.03 Å and 3 Sr at 2.42 to 2.56 Å."]}, "run_times": {"this_property": ["Our DFT code, r²SCAN single point, 2 runs (10 atoms): 8 s (45 k-points) and 20 s (160 k-points) on 4 vCPUs (AMD EPYC).", "Our DFT code, r²SCAN single point with band energies, 3 runs (10 atoms): from 11 s (45 k-points, bands at 9 k-points) to 27 s (45 k-points, bands at 62 k-points) on 4 vCPUs (AMD EPYC), summing to 53 s.", "Our DFT code, HSE06 single point with band energies (10 atoms, 45 k-points, bands at 3 k-points): 84 s on 16 vCPUs (AMD EPYC).", "Our DFT code, r²SCAN DFPT Γ-point phonons, permittivity and Born charges with their ground state (10 atoms, 48 k-points, 324-point k-mesh for the density and further k-points of its own for the field's response): 1.7 min on 16 vCPUs (AMD EPYC).", "pydefect, finite-size charge corrections, 22 runs: 2 to 3 s each on 4 vCPUs (AMD EPYC), summing to 51 s.", "Its runs, timed or not, include those on the perfect crystal, and the semilocal search for the defect's structures."]}}